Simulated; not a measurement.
{"formula": "Sc3RuSi3", "space_group": "C2/m", "property": "optical response and colour of a metal", "method": {"name": "r²SCAN", "program": "dft", "known_error": "In our tests on 21 metals, its reflectance near 633 nm missed the measured one by 4 percentage points in the median, but by 19 to 28 in copper, TiN and AuAl₂, and in an earlier test by 38 in VN."}, "notes": ["The spectrum is that of independent particles, without local fields or spin–orbit coupling. The free electrons' damping isn't calculated, but taken as 0.1 eV. The transitions between bands are smeared by 0.1 eV, and their lifetimes, which would smooth peaks and dips, are left out.", "A reflectance is a flat surface's at normal incidence, and the colour is that of its mirror reflection in daylight. They and ε are means over polarisations. The film is free-standing and has that mean ε, and the sunlight is AM1.5G. The sphere is far smaller than the wavelength, and a value for a range is a mean over photon energy. The dip is the lowest clear local minimum from 390 to 750 nm, and its place is only rough.", "The lowest plasmon is taken as the first energy at which ε₁ rises through zero with an ε₂ under 2, or under 5 if that zero is sharp. The strongest peak of energy loss can lie far higher. Over 8 eV ε₁ often grazes zero, so the plasmon can be many eV wide, and another zero could have counted. Its energy hasn't been tested against measurement."], "caution": "The crystal's structure or ground state is in some doubt; see the notes after the results.", "values": {"unscreened_plasma_energy_of_free_electrons_eV": 2.4, "least_unscreened_plasma_energy_over_polarisations_eV": 2.2, "polarisation_of_plasmon_and_onset": "in the direction in which the crystal conducts best", "lowest_plasmon_eV": 17.09, "interband_onset_eV": null, "reflectance_percent": {"450 nm": 46, "550 nm": 43, "633 nm": 43, "650 nm": 43}, "permittivity_at_633_nm": {"ε1": 6.2, "ε2": 14}, "dip_in_reflectance": {"wavelength_nm": 700, "reflectance_percent": 42}, "interband_ε2": {"0.5 eV": 56, "0.75 eV": 44, "1 eV": 28, "1.25 eV": 23, "1.5 eV": 15, "2 eV": 14, "3 eV": 14, "5 eV": 9.6}, "colour_CIELAB": {"L*": 72, "a*": -1, "b*": -3, "C*": 3}, "sunlight_absorbed_by_an_opaque_piece_percent": 50, "daylight_through_a_10_nm_film_percent": 29, "width_of_hyperbolic_range_eV": 0.0, "absorption_of_a_small_sphere_in_water_um2_per_um3": {"400 to 700 nm": 13, "700 to 1350 nm": 7.1}, "mean_interband_ε2_from_800_to_2500_nm": 31}, "structure": {"cell": {"a": 10, "b": 4.038, "c": 12.901, "beta": 110.47}, "sites": [["Sc", "4i", 0.0194, 0, 0.3744], ["Sc", "4i", 0.1011, 0, 0.9211], ["Sc", "4i", 0.2415, 0, 0.2264], ["Ru", "4i", 0.2536, 0, 0.5888], ["Si", "4i", 0.3686, 0, 0.4552], ["Si", "4i", 0.3834, 0, 0.926], ["Si", "4i", 0.4571, 0, 0.7644]], "relaxed_in": "r²SCAN", "starting_structure": "a calculated one from the Alexandria database"}, "ground_state": {"method": "r²SCAN", "program": "dft", "energy_above_hull_meV_per_atom": 9, "magnetic_order": "none"}, "notes_on_the_results": {"notes": ["The free electrons' plasma energy is 2.40 eV (2.7 nearly perpendicular to the bc plane, 2.3 along b and 2.2 at 9° from c). The plasmon is given for light polarised in the direction in which the crystal conducts best. That polarisation's ε₁ first rises through zero at 0.51 eV, but with an ε₂ of 46 that is too damped to count as a plasmon. The lowest zero that is sharp, or has little loss, is the plasmon at 17.09 eV.", "For light polarised in the direction in which the crystal conducts best, the ε₂ of the transitions between bands is already over 1 at 0.3 eV, the lowest energy that is looked at, so no onset is given. A clear window, in which it stays under 1 just above the plasmon, is looked for only where the plasmon lies under 5 eV.", "At 633 nm, depending on the polarisation, the reflectance runs from 40 to 45%, a contrast of 5 points.", "The absorption of a small sphere of it in water has no strong, clear peak between 0.5 and 5 eV, but rises to 48 μm² per μm³ by 5 eV. The sphere's plasmon needs ε₁ near −3.5 and a small ε₂.", "From 4.74 eV to 5.62 eV, ε₁ is negative for one polarisation and positive for another, and that is the widest of several such stretches. But to count as hyperbolic it has to be larger in size than ε₂ in both, and no such range is 0.05 eV wide. Within that stretch it comes nearest at 5.00 eV, where ε is −1.3 + 9.4i nearly perpendicular to the ab plane and 1.7 + 10i at 5° from a.", "The remaining notes are on the crystal's structure and ground state.", "The crystal lies 9 meV per atom above another structure of this formula, one from the Materials Project in space group Pnma."]}, "run_times": {"this_property": ["r²SCAN single point with independent-particle optics (14 atoms, 288 k-points, 144-point k-mesh for the optics, 174 bands, k·p interpolation between the k-points): 59 s on 16 vCPUs (AMD EPYC)."]}}